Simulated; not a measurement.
{"formula": "YIr2Ge2", "space_group": "P4/nmm", "property": "Mössbauer parameters", "of": {"nucleus": "193Ir"}, "method": {"name": "r²SCAN", "program": "dft", "known_error": "These runs use's own PAW data, which differ from the ground state's."}, "notes": ["Spin–orbit coupling is left out, which can move the gradients at and beside Ir. In our tests it moved some heavy elements' by next to nothing, and Bi's in Bi₂Se₃ by over half."], "structure": {"origin_choice": 2, "cell": {"a": 4.195, "c": 10.07}, "sites": [["Y", "2c", 0.25, 0.25, 0.2527], ["Ir", "2a", 0.75, 0.25, 0], ["Ir", "2c", 0.25, 0.25, 0.6293], ["Ge", "2b", 0.75, 0.25, 0.5], ["Ge", "2c", 0.25, 0.25, 0.8679]], "relaxed_in": "r²SCAN", "starting_structure": "a calculated one from the Alexandria database"}, "values": {"sites": {"Ir1": {"isomer_shift_mm_per_s": -0.53, "quadrupole_splitting_mm_per_s": 1.39, "Vzz_1e21_V_per_m2": 9.0, "asymmetry": 0, "Vzz_axis": "along c"}, "Ir2": {"isomer_shift_mm_per_s": 0.86, "quadrupole_splitting_mm_per_s": -0.63, "Vzz_1e21_V_per_m2": -4.11, "asymmetry": 0, "Vzz_axis": "along c (towards a neighbouring Ge)"}}, "mean_isomer_shift_mm_per_s": 0.17}, "ground_state": {"method": "r²SCAN", "program": "dft", "energy_above_hull_meV_per_atom": 8, "magnetic_order": "none"}, "notes_on_the_results": {"notes": ["The parameters are for atoms at rest. Velocities are for the γ ray of 73 keV. The splitting has the sign of eQVzz, for the ground level's tabulated quadrupole moment Q of +751 mb (Stone, IAEA, INDC(NDS)-0833, 2021). A site's number counts its element's sites in the structure's order.", "By Löwdin's projections in the DFT code, Ir1's d orbitals hold 8.11 electrons, and dxy + dx²−y² − (dxz + dyz)/2 − dz² is −0.19, with z along the axis of Vzz; Ir2's d orbitals hold 8.16 electrons, and dxy + dx²−y² − (dxz + dyz)/2 − dz² is −0.04, with z along the axis of Vzz. These counts move charge from anions to cations, so they compare only between sites with like neighbours, and to about 0.03 electron. A positive imbalance makes Vzz more positive, but uneven p orbitals, which aren't counted, often outweigh it.", "The isomer shift is against Ir metal, from the density at the nucleus by a straight line that is fitted to the measured shifts of 7 sites. So few sites make the known error itself unsure, and five of them are complex ions, which we calculated in salts of our own choice.", "The remaining notes are on the crystal's structure and ground state.", "An estimate puts this formula's other structure higher. It rests on a stored DFT result in the DFT code's r²SCAN."]}, "run_times": {"this_property": ["r²SCAN single point with electric field gradients (10 atoms, 2,250 k-points): 55 s on 4 vCPUs (Intel Xeon).", "r²SCAN single point with electric field gradients on a coarser k-mesh as a check (10 atoms, 1,024 k-points): 45 s on 4 vCPUs (Intel Xeon).", "r²SCAN single point (10 atoms, 486 k-points): 28 s on 4 vCPUs (AMD EPYC).", "Together these used 8.5 vCPU-minutes."]}}